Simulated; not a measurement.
{"formula": "Fe2O(PO4)", "space_group": "Pnma", "property": "altermagnetism and spin splitting", "method": {"name": "r²SCAN+U (U = 2.5 eV on Fe)", "program": "dft", "known_error": "Its classing of a given order agreed with a second analysis for all 137 antiferromagnets in our tests, and r²SCAN overstated the largest splitting by 40% in the one metal that we set against photoemission (Yang et al., arXiv:2405.12575)."}, "notes": ["The remaining notes are on the crystal's structure and ground state.", "In our tests on oxides, the gap in r²SCAN with a U missed measured ones by 0.5 eV on average, and was about as often too wide as too narrow.", "r²SCAN+U can choose the wrong magnetic order, or give one to a crystal that really has none."], "structure": {"cell": {"a": 7.473, "b": 6.427, "c": 7.461}, "sites": [["Fe", "4a", 0, 0, 0], ["Fe", "4c", 0.1612, 0.25, 0.2883], ["P", "4c", 0.3782, 0.25, 0.8726], ["O", "4c", 0.0509, 0.25, 0.5211], ["O", "4c", 0.213, 0.25, 0.9983], ["O", "4c", 0.4019, 0.25, 0.3629], ["O", "8d", 0.1328, 0.5583, 0.249]], "relaxed_in": "r²SCAN+U (U = 2.5 eV on Fe)", "starting_structure": "a calculated one from the Open Quantum Materials Database"}, "values": {"is_altermagnet": true, "largest_spin_moment_within_a_sphere_μB": 3.89, "wave_type": "d", "mean_splitting_in_the_top_1_eV_of_filled_states_eV": 0.005, "mean_splitting_in_the_bottom_1_eV_of_empty_states_eV": 0.005, "largest_splitting_in_those_filled_states_eV": 0.058, "is_clearly_below_other_sorts_of_order": true, "best_other_order_less_best_altermagnet_meV_per_magnetic_atom": 12}, "measured": ["Measured: ordered moment 4.22 μB (for Fe, the larger of two iron sites, at 12.1 K)."], "ground_state": {"method": "r²SCAN+U", "program": "dft", "energy_above_hull_meV_per_atom": 1, "magnetic_order": "antiferromagnetic"}, "notes_on_the_results": {"notes": ["In the calculated order, spins are parallel out to 3.21 Å, and opposed in all of the Fe1–Fe2 pairs at 3.39 Å and in all of the Fe2–Fe2 pairs at 3.78 Å. An element's sites are numbered as they come in the structure. The real crystal's pattern can be another.", "It is an altermagnet, of d-wave type. No translation or inversion takes one spin's atoms to the other's, but a twofold screw rotation does. So the two spins' bands are split, with a sign that changes across two surfaces through Γ. Of the orders that were searched, the best that isn't an altermagnet lies 14 meV per Fe higher. That compares the best order of each sort on the structure and k-points of the search's rougher runs, and so leaves out what each gains by relaxing. An order that alternates from cell to cell is no altermagnet. For each of the 7 distinct ways to double the cell, the one that is most like this order was also run, with no atom moved from this order's own relaxed structure. The lowest of those, which alternates across the (010) planes, lies 12 meV per Fe higher. The energy that is given for the best other order counts the lowest of the doubled cells too.", "The splittings leave out spin–orbit coupling, and are between each band and the same band of the other spin at its k-point. A mean splitting is over a mesh of 251 k-points that is skewed to keep off the planes where symmetry allows no splitting. The largest splitting found in the top 1 eV of the filled states is 0.058 eV, between −1.04 and −0.98 eV from the valence top, at a point near k = (0.23, 0.43, 0.25). Bands are paired in order of energy, which understates a splitting where they cross. Here k is in the reciprocal axes of the conventional cell."]}, "run_times": {"this_property": ["r²SCAN+U single point with band energies (32 atoms, 120 k-points, bands at 125 k-points, spin-polarised): 1.9 min on 16 vCPUs (Intel Xeon).", "r²SCAN+U single point, 8 runs (spin-polarised): from 55 s (32 atoms, 64 k-points) to 2.9 min (64 atoms, 32 k-points) on 16 vCPUs (Intel Xeon), summing to 15 min.", "Together these used 4.5 vCPU-hours."]}}